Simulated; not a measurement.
{"material": "amorphous Ge₀.₇Si₀.₃O₂ on monolayer WSe₂", "family": "amorphous insulators on monolayer channels", "design": {"channel": "WSe2", "host": "Ge", "guest": "Si", "share": 0.3, "nitrogen": 0}, "what": "one periodic stack of amorphous Ge₀.₇Si₀.₃O₂ and monolayer WSe₂, with two interfaces", "formula": "W12Ge32H8O96Se24Si14", "method": "A stack is periodic, with one perfect trigonal prismatic sheet of 12 formula units between the two faces of a film of the insulator. The film was melted and quenched alone by the learned potential PET-MAD, with every mass set to 25 u, and four hydrogens on each face, which extra anions balance (two H₂O in an oxide). Restraints kept it within 21 Å, the anions apart, and each hydrogen on an anion near its face. That potential, with D3's dispersion, laid the sheet on the film and set the stack's height. Then r²SCAN+rVV10 relaxed its atoms for up to about eight steps at Γ, and r²SCAN at one other k-point lined up the sheet and the film's middle by the potentials at their atoms. The insulator's edges are medians over 6 cells of the glass alone, which PET-MAD quenched and r²SCAN relaxed. They are from PBE0 with 1/ε∞ of exact exchange, in one snapshot of PET-MAD's zero-point and 300 K vibrations. The sheet is cut from the 2H crystal, as r²SCAN+rVV10 relaxes that. Its edges are the free sheet's in HSE06, each moved as spin–orbit coupling moves r²SCAN's. The code is our DFT code, but for the crystal, the spin–orbit shifts and the glass's ε∞, which are VASP's.", "check_against_measurements": {"summary": "This method failed its check, against 20 barriers for holes by photoemission on MoS₂ and WS₂ of one or more layers. A change of insulator was 1.31 eV off (root mean square), where 0.5 was allowed and predicting no change gives 1.28. The values were 1.0 eV off, and the worst, one each of TiO₂ and ZnO, 2.5 eV. Three changes of channel on silica were 0.95 eV off, against 0.57. Six conduction edges by internal photoemission were from 0.4 eV too low to 1.4 eV too high. These figures are from before hydrogen was tethered to the anions in the melt. The channel's gap, which the barrier for electrons subtracts, is unchecked, as are the density, the permittivity and the bonds.", "properties": {}}, "caveats": ["The barriers rest on the dipoles of the film's faces, which the potential and the assumed amount of hydrogen set, and the standard errors leave that out. The potential feels no long-range field, and nothing keeps a film unpolarised. So a stack's barriers are for the film's middle, between faces whose own can differ by 2 eV. An insulator that is grown on a sheet may meet it quite differently, and its screening of the sheet's gap isn't included.", "A stack has a gap if r²SCAN gives it over 0.3 eV at its one k-point. The others are averaged in, and the mean is unsound if they are the majority.", "By our own rule, a cell is partly crystallised if its cations' strongest Bragg peak is over half a perfect crystal's. Glassy ones have 0.15 to 0.4 of it, and some lie between.", "The hybrid's gaps of these glasses can miss those of real films by about 2 eV either way. Silica's is 9.9 eV against a measured 8.9 (Afanas'ev and Stesmans, 2000).", "The quick quench leaves defects in some films, such as molecules of water, or silicon with under four anions."], "this_stack": {"electron_barrier_ev": 0.299, "hole_barrier_ev": 5.384, "r2scan_gap_at_one_k_point_ev": 1.636}, "mean_of_all_stacks": {"electron_barrier_ev": 0.684, "hole_barrier_ev": 4.999, "percent_with_a_gap": 81.25}, "partly_crystallised": false, "strongest_bragg_peak_of_the_cations": 0.182, "closest_pair_across_without_hydrogen": {"atoms": "Se–O", "angstrom": 3.04}, "hydrogens_on_no_anion": 0, "oxygens_with_two_or_more_hydrogens": 1, "silicons_with_under_four_anions": 0, "quench_ps": 14.7, "structure_from_learned_potential": {"lattice_angstrom": [[11.424, 0.0, 0.0], [-5.712, 9.894, 0.0], [0.0, 0.0, 27.262]], "sites_fractional": [["W", 0.1537, 0.6437, 0.0536], ["Se", 0.8215, 0.3115, 0.9923], ["Se", 0.8208, 0.3093, 0.1144], ["W", 0.3204, 0.977, 0.0534], ["Se", 0.9861, 0.6426, 0.9932], ["Se", 0.9871, 0.6433, 0.1145], ["W", 0.1539, 0.1429, 0.0536], ["Se", 0.8215, 0.8097, 0.9921], ["Se", 0.8206, 0.8111, 0.1143], ["W", 0.3212, 0.4773, 0.0535], ["Se", 0.9888, 0.1444, 0.9921], ["Se", 0.9869, 0.1431, 0.1141], ["W", 0.4878, 0.8109, 0.0528], ["Se", 0.1546, 0.4773, 0.9926], ["Se", 0.1543, 0.477, 0.1143], ["W", 0.4884, 0.3108, 0.0537], ["Se", 0.1539, 0.9766, 0.9925], ["Se", 0.1543, 0.9768, 0.1147], ["W", 0.6544, 0.6439, 0.0534], ["Se", 0.3213, 0.3098, 0.9929], ["Se", 0.3211, 0.3105, 0.1143], ["W", 0.8213, 0.977, 0.0526], ["Se", 0.4876, 0.6436, 0.9923], ["Se", 0.4876, 0.6448, 0.1142], ["W", 0.6547, 0.1438, 0.0529], ["Se", 0.32, 0.8103, 0.9922], ["Se", 0.3212, 0.8106, 0.1141], ["W", 0.8206, 0.4766, 0.054], ["Se", 0.4875, 0.1442, 0.9923], ["Se", 0.4878, 0.1431, 0.114], ["W", 0.9875, 0.8103, 0.0537], ["Se", 0.6557, 0.4771, 0.9931], ["Se", 0.6541, 0.4779, 0.1147], ["W", 0.9876, 0.3102, 0.0534], ["Se", 0.6546, 0.9774, 0.9916], ["Se", 0.6551, 0.9767, 0.113], ["O", 0.6537, 0.3116, 0.2183], ["O", 0.7855, 0.9101, 0.6151], ["O", 0.9761, 0.501, 0.4796], ["Si", 0.9011, 0.7612, 0.6669], ["O", 0.1654, 0.2163, 0.3063], ["O", 0.3107, 0.7986, 0.6342], ["O", 0.251, 0.8646, 0.7248], ["Ge", 0.8985, 0.9496, 0.286], ["O", 0.0422, 0.371, 0.7226], ["O", 0.1245, 0.7529, 0.4543], ["Ge", 0.4551, 0.2603, 0.7897], ["O", 0.8663, 0.6559, 0.5114], ["O", 0.8962, 0.4013, 0.3538], ["Ge", 0.4287, 0.4942, 0.7666], ["O", 0.5242, 0.5794, 0.822], ["O", 0.825, 0.9857, 0.4206], ["Si", 0.3221, 0.8034, 0.5747], ["Ge", 0.8992, 0.6251, 0.7608], ["Ge", 0.5837, 0.3308, 0.6164], ["O", 0.1176, 0.1878, 0.8511], ["Ge", 0.9514, 0.7075, 0.4548], ["O", 0.1614, 0.2836, 0.5013], ["O", 0.7439, 0.6074, 0.7772], ["O", 0.9054, 0.6207, 0.3003], ["O", 0.9302, 0.0937, 0.6952], ["O", 0.1746, 0.3119, 0.2162], ["O", 0.308, 0.4463, 0.8851], ["Si", 0.9673, 0.3141, 0.3419], ["O", 0.4072, 0.1272, 0.4227], ["O", 0.4256, 0.3506, 0.2488], ["Si", 0.0417, 0.0527, 0.7092], ["O", 0.0627, 0.4071, 0.8316], ["O", 0.622, 0.0239, 0.4042], ["O", 0.4074, 0.0868, 0.2522], ["O", 0.4987, 0.0558, 0.6809], ["Ge", 0.2581, 0.1589, 0.6344], ["Ge", 0.5173, 0.2623, 0.258], ["O", 0.7321, 0.7472, 0.3772], ["O", 0.9365, 0.5179, 0.5935], ["Si", 0.5488, 0.7891, 0.7395], ["O", 0.125, 0.9536, 0.8572], ["O", 0.5925, 0.2025, 0.5855], ["O", 0.512, 0.7852, 0.3558], ["O", 0.6607, 0.7807, 0.5263], ["O", 0.6742, 0.4824, 0.5834], ["Si", 0.6734, 0.7934, 0.65], ["O", 0.8555, 0.2237, 0.4415], ["Ge", 0.6291, 0.7484, 0.3304], ["Si", 0.2895, 0.79, 0.767], ["Ge", 0.1877, 0.3615, 0.8408], ["O", 0.1312, 0.4427, 0.5729], ["O", 0.9507, 0.0939, 0.2506], ["O", 0.6735, 0.8261, 0.7775], ["O", 0.0982, 0.745, 0.22], ["O", 0.9285, 0.6563, 0.6986], ["Ge", 0.4524, 0.964, 0.2641], ["O", 0.2953, 0.1182, 0.7835], ["Ge", 0.3313, 0.9353, 0.6694], ["O", 0.5377, 0.94, 0.2139], ["Si", 0.5137, 0.9278, 0.3638], ["Ge", 0.8384, 0.337, 0.4783], ["O", 0.4054, 0.5021, 0.5389], ["Si", 0.7864, 0.0976, 0.405], ["Ge", 0.2085, 0.2915, 0.3647], ["O", 0.4791, 0.3841, 0.7455], ["O", 0.7841, 0.4858, 0.8801], ["O", 0.9439, 0.8539, 0.2492], ["Ge", 0.8476, 0.5945, 0.5717], ["Ge", 0.236, 0.4478, 0.5245], ["Ge", 0.4796, 0.4612, 0.8868], ["O", 0.2595, 0.3979, 0.7814], ["O", 0.7587, 0.1842, 0.723], ["O", 0.9482, 0.8523, 0.4364], ["O", 0.1923, 0.1693, 0.6914], ["O", 0.8519, 0.1564, 0.351], ["O", 0.6089, 0.8578, 0.6871], ["O", 0.9565, 0.9568, 0.346], ["O", 0.1757, 0.7197, 0.5478], ["O", 0.9008, 0.2669, 0.6313], ["O", 0.7517, 0.7338, 0.6819], ["Ge", 0.0541, 0.4691, 0.7729], ["O", 0.5559, 0.6687, 0.6194], ["Si", 0.2377, 0.7993, 0.3342], ["O", 0.5646, 0.3385, 0.3175], ["O", 0.5818, 0.1194, 0.4949], ["Si", 0.1215, 0.8168, 0.8394], ["O", 0.9092, 0.7377, 0.6088], ["Ge", 0.9095, 0.2331, 0.6925], ["O", 0.4541, 0.3164, 0.8488], ["O", 0.258, 0.0066, 0.6334], ["O", 0.3559, 0.8813, 0.3741], ["O", 0.0182, 0.7623, 0.7939], ["O", 0.4325, 0.2832, 0.4911], ["Ge", 0.0245, 0.7717, 0.2718], ["Ge", 0.5402, 0.2283, 0.4647], ["O", 0.5612, 0.0194, 0.314], ["O", 0.658, 0.0121, 0.563], ["O", 0.0996, 0.3539, 0.3763], ["O", 0.2659, 0.8383, 0.8206], ["O", 0.1959, 0.6273, 0.7631], ["O", 0.1451, 0.865, 0.3184], ["O", 0.5721, 0.2135, 0.7721], ["Ge", 0.6183, 0.2005, 0.7116], ["O", 0.4051, 0.7344, 0.5554], ["O", 0.6568, 0.3412, 0.6745], ["O", 0.5692, 0.6034, 0.2952], ["O", 0.4038, 0.9608, 0.5586], ["O", 0.1915, 0.1798, 0.4102], ["O", 0.4477, 0.8343, 0.7625], ["Ge", 0.1414, 0.6361, 0.4911], ["Si", 0.0801, 0.2414, 0.2634], ["Ge", 0.2903, 0.1614, 0.4551], ["O", 0.1692, 0.051, 0.4978], ["O", 0.377, 0.4206, 0.3574], ["O", 0.4651, 0.6265, 0.7279], ["O", 0.6708, 0.062, 0.2198], ["O", 0.7064, 0.3612, 0.4564], ["Ge", 0.5115, 0.6683, 0.5585], ["Ge", 0.9551, 0.5731, 0.3541], ["O", 0.4174, 0.2985, 0.6232], ["Ge", 0.6963, 0.7074, 0.8097], ["Ge", 0.4798, 0.4319, 0.3082], ["O", 0.8458, 0.2801, 0.537], ["O", 0.3165, 0.8054, 0.2815], ["Ge", 0.091, 0.1248, 0.5314], ["Ge", 0.1473, 0.0789, 0.8149], ["O", 0.7849, 0.777, 0.8636], ["O", 0.9065, 0.4814, 0.7772], ["Ge", 0.7608, 0.9415, 0.5546], ["O", 0.0089, 0.9145, 0.6816], ["Ge", 0.9577, 0.38, 0.5831], ["Si", 0.5618, 0.0742, 0.5519], ["O", 0.0709, 0.7102, 0.8852], ["O", 0.2401, 0.562, 0.4793], ["O", 0.0284, 0.0256, 0.7681], ["O", 0.7226, 0.8785, 0.2877], ["O", 0.1339, 0.6462, 0.3518], ["O", 0.1369, 0.1504, 0.5931], ["O", 0.0174, 0.3314, 0.285], ["Si", 0.8677, 0.8846, 0.3956], ["O", 0.8785, 0.6023, 0.4035], ["O", 0.915, 0.04, 0.5256], ["H", 0.7151, 0.0306, 0.2426], ["H", 0.2662, 0.3275, 0.2204], ["H", 0.6788, 0.242, 0.217], ["H", 0.1725, 0.7328, 0.2303], ["H", 0.7962, 0.4356, 0.8542], ["H", 0.8737, 0.562, 0.8855], ["H", 0.1221, 0.6652, 0.8903], ["H", 0.8179, 0.8731, 0.8643]]}, "structure_after_r2scan": {"lattice_angstrom": [[11.424, 0.0, 0.0], [-5.712, 9.894, 0.0], [0.0, 0.0, 27.262]], "sites_fractional": [["W", 0.1511, 0.6039, 0.0536], ["Se", 0.8178, 0.2704, 0.9922], ["Se", 0.8182, 0.27, 0.115], ["W", 0.3173, 0.9377, 0.0537], ["Se", 0.9833, 0.6024, 0.9929], ["Se", 0.9838, 0.6031, 0.1148], ["W", 0.1514, 0.1039, 0.0532], ["Se", 0.8187, 0.77, 0.9917], ["Se", 0.8179, 0.7707, 0.1146], ["W", 0.3176, 0.4375, 0.0531], ["Se", 0.9851, 0.1044, 0.9917], ["Se", 0.9846, 0.1034, 0.1144], ["W", 0.4841, 0.7713, 0.0536], ["Se", 0.1506, 0.4373, 0.992], ["Se", 0.1512, 0.4377, 0.1144], ["W", 0.485, 0.2711, 0.0533], ["Se", 0.1511, 0.937, 0.9921], ["Se", 0.1508, 0.9379, 0.1149], ["W", 0.6514, 0.6043, 0.0531], ["Se", 0.3184, 0.2707, 0.9918], ["Se", 0.3182, 0.2708, 0.1144], ["W", 0.8187, 0.9369, 0.0528], ["Se", 0.4845, 0.6061, 0.9927], ["Se", 0.4844, 0.6041, 0.1147], ["W", 0.6517, 0.1039, 0.0535], ["Se", 0.3172, 0.7712, 0.9923], ["Se", 0.3174, 0.7708, 0.115], ["W", 0.8172, 0.4362, 0.0539], ["Se", 0.4846, 0.1038, 0.9923], ["Se", 0.485, 0.1046, 0.1147], ["W", 0.9847, 0.7706, 0.0536], ["Se", 0.6522, 0.437, 0.9923], ["Se", 0.6509, 0.4384, 0.1147], ["W", 0.9846, 0.2705, 0.0533], ["Se", 0.6512, 0.9373, 0.9919], ["Se", 0.6529, 0.9366, 0.1138], ["O", 0.6585, 0.3174, 0.2233], ["O", 0.7878, 0.922, 0.6155], ["O", 0.9748, 0.511, 0.4815], ["Si", 0.9057, 0.7721, 0.6662], ["O", 0.1618, 0.2202, 0.3072], ["O", 0.3107, 0.8078, 0.634], ["O", 0.2622, 0.8804, 0.7258], ["Ge", 0.8952, 0.9573, 0.2863], ["O", 0.0494, 0.3807, 0.7236], ["O", 0.1223, 0.762, 0.4542], ["Ge", 0.4534, 0.2642, 0.7887], ["O", 0.864, 0.666, 0.5112], ["O", 0.8967, 0.4101, 0.354], ["Ge", 0.4388, 0.5051, 0.7685], ["O", 0.5346, 0.5853, 0.8237], ["O", 0.8219, 0.9944, 0.4209], ["Si", 0.3226, 0.8155, 0.5746], ["Ge", 0.9058, 0.6372, 0.7599], ["Ge", 0.586, 0.343, 0.6163], ["O", 0.1202, 0.1993, 0.8496], ["Ge", 0.9491, 0.716, 0.4546], ["O", 0.1632, 0.2956, 0.5019], ["O", 0.7509, 0.6248, 0.7722], ["O", 0.9028, 0.6296, 0.3013], ["O", 0.9319, 0.105, 0.6937], ["O", 0.1749, 0.3156, 0.2168], ["O", 0.3162, 0.4543, 0.886], ["Si", 0.968, 0.3233, 0.3416], ["O", 0.4072, 0.1343, 0.4234], ["O", 0.4245, 0.3554, 0.25], ["Si", 0.0427, 0.0637, 0.7089], ["O", 0.072, 0.4216, 0.8317], ["O", 0.621, 0.0354, 0.4025], ["O", 0.4028, 0.0911, 0.2529], ["O", 0.5073, 0.0663, 0.6765], ["Ge", 0.2601, 0.1692, 0.635], ["Ge", 0.5157, 0.2659, 0.2591], ["O", 0.7289, 0.7549, 0.3781], ["O", 0.9355, 0.5273, 0.5922], ["Si", 0.5565, 0.7996, 0.7424], ["O", 0.1293, 0.9658, 0.8562], ["O", 0.5982, 0.2218, 0.5817], ["O", 0.5097, 0.7932, 0.3565], ["O", 0.662, 0.7947, 0.5265], ["O", 0.6753, 0.4975, 0.5848], ["Si", 0.6765, 0.8057, 0.651], ["O", 0.854, 0.2335, 0.4408], ["Ge", 0.6258, 0.7549, 0.3309], ["Si", 0.2963, 0.8022, 0.7683], ["Ge", 0.1956, 0.3741, 0.8416], ["O", 0.1338, 0.456, 0.5736], ["O", 0.9465, 0.1024, 0.2518], ["O", 0.6786, 0.835, 0.781], ["O", 0.0906, 0.7499, 0.219], ["O", 0.9366, 0.6693, 0.6973], ["Ge", 0.4468, 0.9665, 0.2625], ["O", 0.2921, 0.1262, 0.7803], ["Ge", 0.3368, 0.9463, 0.6696], ["O", 0.5273, 0.9374, 0.2122], ["Si", 0.5122, 0.9368, 0.3624], ["Ge", 0.8397, 0.3454, 0.479], ["O", 0.4068, 0.5163, 0.5395], ["Si", 0.7849, 0.107, 0.4042], ["Ge", 0.2065, 0.2987, 0.3647], ["O", 0.4845, 0.3926, 0.7455], ["O", 0.776, 0.5253, 0.8684], ["O", 0.9418, 0.8626, 0.2499], ["Ge", 0.8483, 0.6064, 0.5715], ["Ge", 0.2372, 0.4602, 0.5249], ["Ge", 0.4832, 0.4593, 0.8889], ["O", 0.2688, 0.4119, 0.7823], ["O", 0.7635, 0.1978, 0.7235], ["O", 0.9459, 0.8606, 0.4365], ["O", 0.1931, 0.1817, 0.6911], ["O", 0.8526, 0.1655, 0.3506], ["O", 0.6174, 0.8703, 0.69], ["O", 0.9534, 0.965, 0.3465], ["O", 0.1763, 0.7327, 0.5475], ["O", 0.9034, 0.2816, 0.6324], ["O", 0.7541, 0.7406, 0.6798], ["Ge", 0.0618, 0.4821, 0.7734], ["O", 0.5537, 0.6859, 0.62], ["Si", 0.2354, 0.8076, 0.334], ["O", 0.5609, 0.3421, 0.3192], ["O", 0.5811, 0.1233, 0.4943], ["Si", 0.1241, 0.8274, 0.8396], ["O", 0.9156, 0.751, 0.6078], ["Ge", 0.9146, 0.2463, 0.6935], ["O", 0.4523, 0.3163, 0.848], ["O", 0.2608, 0.0175, 0.6349], ["O", 0.3549, 0.8921, 0.3734], ["O", 0.0247, 0.775, 0.7926], ["O", 0.4316, 0.2897, 0.4917], ["Ge", 0.0221, 0.7791, 0.2713], ["Ge", 0.5398, 0.2348, 0.4657], ["O", 0.5593, 0.0241, 0.3118], ["O", 0.6594, 0.0243, 0.5648], ["O", 0.0984, 0.3617, 0.377], ["O", 0.2695, 0.8485, 0.8215], ["O", 0.2021, 0.6403, 0.7618], ["O", 0.1421, 0.8724, 0.3183], ["O", 0.566, 0.212, 0.77], ["Ge", 0.6209, 0.2083, 0.7105], ["O", 0.4052, 0.7477, 0.5533], ["O", 0.6597, 0.3499, 0.6736], ["O", 0.5665, 0.6091, 0.2965], ["O", 0.4057, 0.9745, 0.5603], ["O", 0.191, 0.1888, 0.4109], ["O", 0.4543, 0.8449, 0.7644], ["Ge", 0.1409, 0.6465, 0.4911], ["Si", 0.0797, 0.2479, 0.2635], ["Ge", 0.2902, 0.1695, 0.4551], ["O", 0.1682, 0.0603, 0.4978], ["O", 0.3749, 0.4267, 0.3579], ["O", 0.4745, 0.6379, 0.7298], ["O", 0.6582, 0.0628, 0.2143], ["O", 0.7058, 0.3693, 0.4593], ["Ge", 0.5126, 0.6831, 0.5587], ["Ge", 0.9537, 0.5816, 0.3542], ["O", 0.4192, 0.3085, 0.6231], ["Ge", 0.7054, 0.7151, 0.8113], ["Ge", 0.4786, 0.4372, 0.3088], ["O", 0.8522, 0.2871, 0.5369], ["O", 0.3119, 0.8093, 0.2818], ["Ge", 0.0929, 0.1362, 0.5317], ["Ge", 0.1479, 0.089, 0.8141], ["O", 0.8016, 0.786, 0.8634], ["O", 0.9129, 0.4926, 0.7749], ["Ge", 0.7627, 0.9543, 0.5555], ["O", 0.0102, 0.9264, 0.6807], ["Ge", 0.9597, 0.3909, 0.5834], ["Si", 0.5635, 0.0859, 0.5522], ["O", 0.0643, 0.717, 0.8835], ["O", 0.2384, 0.5713, 0.479], ["O", 0.0274, 0.0362, 0.7675], ["O", 0.7193, 0.8846, 0.2884], ["O", 0.1323, 0.6554, 0.353], ["O", 0.1402, 0.1609, 0.5929], ["O", 0.0214, 0.342, 0.2853], ["Si", 0.8644, 0.8928, 0.3958], ["O", 0.8763, 0.6078, 0.4044], ["O", 0.9168, 0.0517, 0.5263], ["H", 0.7111, 0.035, 0.2343], ["H", 0.2658, 0.3288, 0.2195], ["H", 0.6678, 0.2413, 0.2126], ["H", 0.1557, 0.7224, 0.2271], ["H", 0.7879, 0.4523, 0.8567], ["H", 0.8614, 0.5872, 0.8838], ["H", 0.1251, 0.6967, 0.901], ["H", 0.815, 0.8751, 0.8697]]}, "definitions": "The barrier for holes is the channel's valence edge less the insulator's, and that for electrons is the insulator's conduction edge less the channel's. By our own rule, the glass's valence edge passes over one filled level for every 20 anions, which in oxides usually puts it 0.2 to 0.7 eV under the highest, and with nitrogen can put it further. Its conduction edge passes over up to as many empty levels that are spread over fewer than ten atoms.", "run_times": ["r²SCAN and HSE06 on the channel in our DFT code, 2 runs (3 to 12 atoms): 24 to 45 s each on 16 vCPUs (AMD EPYC, Intel Xeon).", "melt, quench and vibrations of the glass with PET-MAD, 6 runs (111 atoms): 1,515 to 1,641 s each on 4 vCPUs (AMD EPYC).", "r²SCAN relaxation of the glass in our DFT code, 6 runs (111 atoms): 100 to 684 s each on 16 vCPUs (AMD EPYC).", "levels of the glass in our DFT code, once with HSE06 and twice with dielectric-dependent PBE0, 6 runs (111 atoms): 326 to 715 s each on 16 vCPUs (AMD EPYC, Intel Xeon).", "melt and quench of the film with PET-MAD, 16 runs (150 atoms): 1,009 to 2,237 s each on 4 vCPUs (AMD EPYC, Intel Xeon).", "relaxation of the sheet on the film with PET-MAD and D3, 16 runs (186 atoms): 239 to 808 s each on 4 vCPUs (AMD EPYC, Intel Xeon).", "r²SCAN+rVV10 relaxation of the stack in our DFT code, 16 runs (186 atoms): 89 to 171 s each on 16 vCPUs (AMD EPYC, Intel Xeon)."]}